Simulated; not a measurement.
{"formula": "Yb5Au3", "space_group": "I4/mcm", "property": "Bader charges", "method": {"name": "r²SCAN, with Bader's analysis of the density", "program": "our DFT code", "known_error": "In our tests on over 100 crystals, our DFT code's and VASP's mean charges of an element differed by 0.01 e in the median, and by about 0.3 e at most, in perchlorates, where our DFT code's match a calculation with all the electrons."}, "notes": ["Sites are numbered by element in the order of the structure's list, and are given only where an element's atoms differ by 0.05 e or more.", "A Bader charge is not an oxidation state: in a salt it's usually smaller, and in an alloy it also counts how the atoms share the space.", "Our own script averages the atoms' charges, and gives any maximum of the density on a bond between two like atoms of a non-metal or metalloid to those atoms.", "Electrons between the atoms, as in an electride, count as an atom's unless the density has a maximum there.", "The values leave out spin–orbit coupling.", "The remaining notes are on the crystal's structure and ground state.", "r²SCAN binds trivalent Yb too weakly, by about 0.6 eV for each Yb atom beyond its usual error, and divalent YbCl₂ by 0.4, in our tests against measurement. It also puts Yb's filled 4f levels too high, which narrows the gap of a compound of divalent Yb or closes it."], "caution": "The crystal's structure or ground state is in some doubt; see the notes after the results.", "values": {"mean_charges_e": {"Yb": 1.16, "Au": -1.94}, "charges_of_unlike_sites_e": {"Yb1": 1.23, "Yb2": 1.15, "Au1": -2.24, "Au2": -1.78}, "mean_basin_volumes_Å3": {"Yb": 20.2, "Au": 35.4}}, "structure": {"cell": {"a": 7.677, "c": 14.061}, "sites": [["Yb", "4c", 0, 0, 0], ["Yb", "16l", 0.1674, 0.6674, 0.1457], ["Au", "4a", 0, 0, 0.25], ["Au", "8h", 0.3679, 0.8679, 0]], "relaxed_in": "r²SCAN", "starting_structure": "a measured one from the Crystallography Open Database"}, "ground_state": {"method": "r²SCAN", "program": "our DFT code", "energy_above_hull_meV_per_atom": 0, "magnetic_order": "none"}, "notes_on_the_results": {"notes": ["The remaining notes are on the crystal's structure and ground state.", "Spin–orbit coupling takes the ground state's density of states at the Fermi level from 0.88 to 2.34 per eV per atom. So large a change may come from a sharp peak, and is then unreliable."]}, "run_times": {"this_property": ["Our DFT code, r²SCAN single point with Bader charges (16 atoms, 245 k-points): 28 s on 16 vCPUs (AMD EPYC)."]}}